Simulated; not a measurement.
{"formula": "Ti2NbSb2", "space_group": "Cmc2_1", "property": "Mössbauer parameters", "of": {"nucleus": "121Sb"}, "method": {"name": "r²SCAN", "program": "dft", "known_error": "In our tests its isomer shifts missed 16 measured ones by 0.5 mm/s on average, and its quadrupole couplings missed 83 measured ones of various elements, three of them Sb's, by 10% in the median."}, "notes": ["The parameters are for atoms at rest. Velocities are for the γ ray of 37.13 keV. The coupling is eQVzz, for the ground level's tabulated quadrupole moment Q of −543 mb (Stone, IAEA, INDC(NDS)-0833, 2021). A site's number counts its element's sites in the structure's order.", "The hyperfine field rests on the calculated magnetic order, leaves out its orbital and dipolar parts, and isn't given as a value. At Sb in Pd₂MnSb it was 15% too large (Phys. Rev. C 13, OSTI 7362589).", "The isomer shift is against InSb, from the density at the nucleus by a straight line that is fitted to the measured shifts of 16 sites. In our tests that line put InSb itself at +0.47 mm/s, and not at zero. How well it ranks similar crystals hasn't been tested.", "Spin–orbit coupling is left out, which can move the gradients at and beside Sb. In our tests it moved some heavy elements' by next to nothing, and Bi's in Bi₂Se₃ by over half.", "The gradients are those of the magnetic state, whose order, uneven filling of the orbitals or slight distortion can give a site a gradient or an asymmetry that the structure's symmetry forbids.", "Where the asymmetry is near 1, the signs and Vzz's axis say little."], "caution": "The crystal's structure or ground state is in some doubt; see the notes after the results.", "values": {"sites": {"Sb1": {"isomer_shift_mm_per_s": 1.82, "quadrupole_coupling_mm_per_s": -1.84, "Vzz_1e21_V_per_m2": 4.2, "asymmetry": 0.65, "Vzz_axis": "along c (towards a neighbouring Ti)", "contact_hyperfine_field_T": null}, "Sb2": {"isomer_shift_mm_per_s": 2.05, "quadrupole_coupling_mm_per_s": 2.03, "Vzz_1e21_V_per_m2": -4.63, "asymmetry": 0.97, "Vzz_axis": "along a", "contact_hyperfine_field_T": null}}, "mean_isomer_shift_mm_per_s": 1.94}, "structure": {"cell": {"a": 3.968, "b": 15.127, "c": 6.77}, "sites": [["Ti", "4a", 0, 0.0268, 0], ["Ti", "4a", 0, 0.1726, 0.3449], ["Nb", "4a", 0, 0.3662, 0.1613], ["Sb", "4a", 0, 0.2036, 0.9319], ["Sb", "4a", 0, 0.4518, 0.7783]], "relaxed_in": "r²SCAN", "starting_structure": "a calculated one from the Alexandria database"}, "ground_state": {"method": "r²SCAN", "program": "dft", "energy_above_hull_meV_per_atom": 91, "magnetic_order": "antiferromagnetic", "kind_of_order_is_decided_in_this_method": false}, "notes_on_the_results": {"notes": ["At Sb1 the calculation gives a contact hyperfine field of size 1.1 T.", "At Sb2 the calculation gives a contact hyperfine field of size 0.1 T.", "By Löwdin's projections, Sb1's valence shell holds 1.53 s and 3.76 p electrons, of which the p orbital along the axis of Vzz holds 1.25 electrons, and the two across it 1.25 each on average; Sb2's valence shell holds 1.50 s and 3.79 p electrons, of which the p orbital along the axis of Vzz holds 1.28 electrons, and the two across it 1.26 each on average. These counts move charge from anions to cations, so they compare only between sites with like neighbours, and to about 0.03 electron. In our tests an imbalance of under 0.2 electron followed the gradient poorly. In a few test crystals an s electron was worth about −19 mm/s of shift, and a p electron +1.", "The remaining notes are on the crystal's structure and ground state.", "The magnetic order is undecided, since the lowest states are too close to rank with confidence. Only some starts reach its moments, and DFT often gives such a metal moments that the real one lacks, so this one's may not be real."]}, "run_times": {"this_property": ["r²SCAN single point with electric field gradients, 2 runs (20 atoms, spin-polarised): 3.5 min (240 k-points) and 5.2 min (480 k-points) on 16 vCPUs (AMD EPYC).", "r²SCAN single point (20 atoms, 240 k-points, spin-polarised): 4.1 min on 16 vCPUs (AMD EPYC).", "Together these used 3.4 vCPU-hours."]}}